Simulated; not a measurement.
{"step": "Al(Me-amd)Cl2* → Al(Me-amd)Cl* + Cl*", "abbreviations": {"Me-amd": "N,N'-dimethylacetamidinate, C4H9N2"}, "face": "θ-CuAl₂(001)", "about": "Part of a network of reactions for the thermal atomic layer deposition of CuAl2 on itself. The slab was cut from the crystal at rev-vdW-DF2's lattice (a = 6.044, c = 4.870 Å), and is 7.1 Å thick, with its lowest 55% of atoms held and Al outermost. In rev-vdW-DF2 it had the lowest surface energy of 29 endings of 9 low-index faces that aren't polar, each in its smallest cell, at chemical potentials midway between those of the film's equilibria with its two neighbouring solids. In rev-vdW-DF2's tests of this slab with Cl, CO and an adatom, a finer k-mesh than the energies' moved an energy of adsorption by up to 0.07 eV (5.8%), a wider cell (where the site was the same) by 0.02 eV (1.8%), and more held layers by 0.10 eV (8.0%), where the percentages are of those energies' mean size. The film is taken to be this form of the crystal, though it may grow in another, or be amorphous.", "method": "Plane-wave PAW DFT in our DFT code. rev-vdW-DF2 made the structures and vibrations, from starts that learned potentials proposed, and r²SCAN+rVV10, optB88-vdW and RPBE are single points on those structures. optB88-vdW is close kin to rev-vdW-DF2, so their agreement shows little, and RPBE has no dispersion, so it binds large fragments too weakly. A star marks what is adsorbed. Each fragment is alone in its cell on a clean face, where a film that grows is crowded and rough. Energies are electronic, with no zero-point energy unless they say so. The slab is Al64Cu24, with its lowest 48 atoms held, in a cell of 1.46 nm² by 25 Å, with a dipole correction. Its k-mesh is 3×3 for structures and 3×3 for energies, which are extrapolated from a Gaussian smearing of 0.2 eV. Each energy had a search for lower electronic states. rev-vdW-DF2's also tested for a magnet, and the other methods have spin only where it found one. Wavenumbers are with the slab held still, so by the reduced mass the stretch of a bond to one of its atoms is too low, by up to about half where that atom is much the lighter. Reactants and products are each at their lowest found, and apart, from runs that aren't among those timed here. Free molecules and solids were relaxed in rev-vdW-DF2 too, in cells and meshes of their own, and each method has one cutoff for them and the slab. Atoms count as bonded within 1.22 times the sum of their covalent radii plus 0.1 Å, and hollows of different stacking aren't told apart.", "search": "The learned potential PET-MAD began 18 scans and 40 guesses with the bonds half made, and refined the lowest, which it also tried at 24 other places. Another learned potential climbed from 32 copies of the lowest tops. DFT tried 2 of the lowest paths, and a lower one may exist. Moves between sites and conformers are taken to be faster than the step. One calculator jumped between all these structures, which is the likely cause of any warning on its trajectory's energy.", "known_errors": ["Against 15 barriers of small molecules on Ru, Rh, Ir and NiAl, derived from measurements (three are those of functionals that match molecular beams, one of them RPBE), the mean absolute error was 0.41 eV (46% of the mean size) in rev-vdW-DF2, 0.50 (55%) in r²SCAN+rVV10, 0.35 (39%) in optB88-vdW and 0.16 (18%) in RPBE. On average rev-vdW-DF2 put the 7 from the gas 0.56 eV (77%) too low, the 5 splittings on the surface 0.29 eV (31%) too low and the 3 recombinations 0.28 eV (22%) too high. In rev-vdW-DF2, 29 differences between them of over 0.2 eV (0.87 on average) were 58% off, and 86% had the right sign. So rev-vdW-DF2 missed our pass mark (0.2 eV and 25%, with differences under 50% off and 85% right in sign). RPBE met it. Trends between faces are barely tested. No measured case had a halogen, a precursor or a large ligand, or was on Mo or a silicide.", "In all 26 whole reactions that were checked against tabulated enthalpies (of metal halides, carbonyls and RuO₄), all four methods put the way from the gaseous precursor to the film too far uphill, by a mean 1.6 to 1.9 eV a molecule (47% to 57% of the mean size). Their spread doesn't show this error, and how it's shared among the steps is unknown.", "A random 162 steps were searched again on PET-MAD alone, about three times as hard and from another seed. In rev-vdW-DF2 its top was over 0.1 eV lower (about 14% of a typical barrier) in 24, and that much higher in 11. Only 10 of the lower ones were converged saddles that lead to the products, and those were at most 0.5 eV lower.", "As a test of the program alone, VASP made r²SCAN+rVV10 single points on the same structures for 1099 steps of smaller fragments without spin. Its barriers differed from our DFT code's by a mean 0.004 eV (0.6% of their mean size), and by at most 0.03."], "outcome": "The top is a saddle that was converged on DFT's forces, with a negative curvature along its mode. DFT relaxations from its two sides gave the structures before and after it. Those could stop at 0.05 eV/Å, so either may be a shelf and no true minimum.", "top_above_the_reactants_eV": {"rev-vdW-DF2": 0.4, "r²SCAN+rVV10": 0.32, "optB88-vdW": 0.43, "RPBE": 0.39, "range": "0.11 eV, 29% of their mean size (0.11 eV without RPBE)"}, "top_above_the_free_molecule_eV": {"rev-vdW-DF2": -1.5, "r²SCAN+rVV10": -1.68, "optB88-vdW": -1.6, "RPBE": 0.26, "range": "1.94 eV, 154% of their mean size (0.18 eV without RPBE)", "signs": "differ, but only by RPBE's"}, "reaction_energy_eV": {"rev-vdW-DF2": 0.0, "r²SCAN+rVV10": 0.12, "optB88-vdW": -0.06, "RPBE": -0.23, "range": "0.35 eV, 341% of their mean size (0.18 eV without RPBE)", "signs": "differ"}, "rates": {"about": "By transition-state theory, at kT/h over the highest in free energy of the top and the two sides, with no tunnelling, diffusion or count of equivalent paths. Where two fragments meet, a constant is per site, and is to be multiplied by both coverages. The adsorbate's atoms vibrate harmonically on a rigid slab, with imaginary modes and those under 50 cm⁻¹ raised to that, which understates the entropy of what is loosely bound.", "°C": [200, 300, 400], "forward": {"rev-vdW-DF2_zero_point_change_to_the_top_eV": -0.02, "rev-vdW-DF2_prefactor_over_the_top_at_300_°C_per_s": "9.4e+12", "log10_rate_constant_per_s": {"rev-vdW-DF2": [8.8, 9.6, 10.1], "r²SCAN+rVV10": [9.7, 10.3, 10.7], "optB88-vdW": [8.5, 9.3, 9.9], "RPBE": [9.0, 9.7, 10.2], "range": [1.2, 1.0, 0.8], "range_without_RPBE": [1.2, 1.0, 0.8]}}, "backward": {"rev-vdW-DF2_zero_point_change_to_the_top_eV": -0.02, "rev-vdW-DF2_prefactor_over_the_top_at_300_°C_per_s": "2.5e+12", "log10_rate_constant_per_s": {"rev-vdW-DF2": [8.2, 9.0, 9.5], "r²SCAN+rVV10": [10.4, 10.8, 11.0], "optB88-vdW": [7.3, 8.3, 8.9], "RPBE": [6.0, 7.1, 7.9], "range": [4.4, 3.7, 3.1], "range_without_RPBE": [3.1, 2.5, 2.1]}}, "from_the_gas": {"about": "Of an ideal gas that is trapped at every collision, and then either leaves or takes this step, on 15 sites a nm².", "collisions_per_site_and_s_at_10_Pa": [6000.0, 5400.0, 5000.0], "log10_chance_per_collision": {"rev-vdW-DF2": [0.0, 0.0, 0.0], "r²SCAN+rVV10": [0.0, 0.0, 0.0], "optB88-vdW": [0.0, 0.0, 0.0], "RPBE": [-11.4, -10.8, -10.4], "range": [11.4, 10.8, 10.4], "range_without_RPBE": [0.0, 0.0, 0.0]}}}, "in_rev-vdW-DF2": {"apart": {"Al(Me-amd)Cl2*": "Al to 2 Al; N to 1 Al (×2); C to 1 Al; Cl to 1 Al", "Al(Me-amd)Cl*": "Al to 3 Al; N to 1 Al (×2); C to 1 Al", "Cl*": "Cl to 1 Al"}, "along_the_path": {"before": {"eV_against_the_top_on_the_structures_mesh": -0.4, "parting_Al1–Cl17_Å": 2.31, "bonded": "Al to 4 Al and 1 Cu; N to 1 Al (×2); C to 1 Al; Cl to 1 Al (×2)"}, "top": {"eV_against_the_top_on_the_structures_mesh": 0.0, "parting_Al1–Cl17_Å": 3.76, "bonded": "Al to 3 Al and 1 Cu; N to 1 Al (×2); C to 1 Al; Cl to 1 Al"}, "after": {"eV_against_the_top_on_the_structures_mesh": -0.3, "parting_Al1–Cl17_Å": 5.12, "bonded": "Al to 4 Al and 1 Cu; N to 1 Al (×2); C to 1 Al; Cl to 1 Al"}}, "at_the_top": {"bonds_to_the_slab_Å": {"Al1–Cu(s)": [2.55], "Al1–Al(s)": [2.76, 2.81, 3.08], "N6–Al(s)": [1.91], "C7–Al(s)": [2.13], "N12–Al(s)": [1.96], "Cl17–Al(s)": [2.27]}, "own_bonds_Å": {"Al1–N6": 1.97, "C2–N6": 1.48, "Al1–C7": 2.52, "N6–C7": 1.54, "C7–C8": 1.52, "Al1–N12": 1.95, "C7–N12": 1.52, "N12–C13": 1.48, "Al1–Cl18": 2.13}, "bader_charge_e": "not given, as its basins were doubtful", "work_function_eV": {"clean": 4.06, "with_it": 4.08}, "d_band_centre_of_the_bonded_atoms_when_clean_eV": -3.8, "largest_move_of_a_slab_atom_Å": 0.64, "wavenumbers_cm-1": "39i 51 74 85 101 111 117 132 162 192 207 216 229 238 298 314 327 343 347 372 446 487 538 565 677 717 728 996 1021 1055 1069 1074 1100 1108 1139 1171 1352 1395 1404 1418 1427 1437 1445 1451 1456 2907 2917 2928 2978 2984 2993 3000 3001 3005", "structure_Å": "Al1 0.00 0.00 1.77; C2 1.98 -1.89 3.03; H3 1.27 -2.73 2.96; H4 3.01 -2.30 2.98; H5 1.83 -1.40 4.00; N6 1.71 -0.97 1.90; C7 2.50 0.35 1.79; C8 3.55 0.50 2.88; H9 4.07 1.46 2.78; H10 4.31 -0.29 2.78; H11 3.14 0.44 3.90; N12 1.38 1.37 1.86; C13 1.43 2.39 2.93; H14 1.45 1.94 3.93; H15 0.52 3.01 2.86; H16 2.30 3.05 2.81; Cl17 -1.82 -3.25 2.27; Cl18 -1.22 0.07 3.52; Cu(s) -0.29 -0.23 -0.75; Al(s) 0.82 2.06 0.12; Al(s) 1.53 -1.70 0.14; Al(s) -2.46 0.75 0.08; Al(s) 3.53 0.63 -0.05; Al(s) -1.28 -2.46 0.20"}}, "notes": ["No barrier was sought between the gas and its adsorbed state."], "run_times": ["a search for a fragment's poses with the learned potential PET-MAD (106 atoms): 648 s on 16 vCPUs (AMD EPYC).", "a search for a step's saddles with the learned potential PET-MAD (106 atoms): 1,872 s on 16 vCPUs (AMD EPYC).", "rev-vdW-DF2 search for a saddle and its ends in our DFT code, with the learned potential PET-MAD choosing the steps (106 atoms): 1,221 s on 16 vCPUs (AMD EPYC).", "rev-vdW-DF2 relaxation of a slab in our DFT code (88 atoms): 45 s on 16 vCPUs (AMD EPYC).", "rev-vdW-DF2 single point on a slab in our DFT code, with a search for lower electronic states, 3 runs (88 to 106 atoms): 29 to 342 s each on 16 vCPUs (AMD EPYC).", "r²SCAN+rVV10 single point on a slab in our DFT code, with a search for lower electronic states, 2 runs (88 to 106 atoms): 112 to 168 s each on 16 vCPUs (AMD EPYC).", "optB88-vdW single point on a slab in our DFT code, with a search for lower electronic states, 2 runs (88 to 106 atoms): 32 to 68 s each on 16 vCPUs (AMD EPYC).", "RPBE single point on a slab in our DFT code, with a search for lower electronic states, 2 runs (88 to 106 atoms): 34 to 45 s each on 16 vCPUs (AMD EPYC).", "searches for saddles and their ends with a learned potential, and not DFT (106 atoms): 24 s on one shared H100.", "rev-vdW-DF2 force constants of an adsorbate by finite differences in our DFT code, 3 runs (106 atoms): 1,164 to 1,435 s each on 16 vCPUs (AMD EPYC)."]}